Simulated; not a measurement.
{"formula": "YSn3S6", "space_group": "P2_1/m", "property": "Mössbauer parameters", "of": {"nucleus": "119Sn"}, "method": {"name": "r²SCAN", "program": "dft", "known_error": "In our tests its isomer shifts missed 27 measured ones by 0.12 mm/s on average, and its splittings were typically a quarter off, and too large for tin(II)."}, "notes": ["The parameters are for atoms at rest. Velocities are for the γ ray of 23.87 keV. The splitting has the sign of eQVzz, for the excited level's tabulated quadrupole moment Q of −132 mb (Stone, IAEA, INDC(NDS)-0833, 2021). A site's number counts its element's sites in the structure's order.", "The isomer shift is against CaSnO₃ or SnO₂, from the density at the nucleus by a straight line that is fitted to the measured shifts of 27 sites. How well it ranks similar crystals hasn't been tested.", "Spin–orbit coupling is left out, which can move the gradients at and beside Sn. In our tests it moved some heavy elements' by next to nothing, and Bi's in Bi₂Se₃ by over half.", "Where the asymmetry is near 1, the signs and Vzz's axis say little."], "values": {"sites": {"Sn1": {"isomer_shift_mm_per_s": 3.13, "quadrupole_splitting_mm_per_s": -1.02, "Vzz_1e21_V_per_m2": 11.4, "asymmetry": 0.73, "Vzz_axis": "at 68° to its shortest bond (to S)"}, "Sn2": {"isomer_shift_mm_per_s": 2.59, "quadrupole_splitting_mm_per_s": 0.59, "Vzz_1e21_V_per_m2": -6.95, "asymmetry": 0.35, "Vzz_axis": "towards a neighbouring S"}, "Sn3": {"isomer_shift_mm_per_s": 1.43, "quadrupole_splitting_mm_per_s": 0.51, "Vzz_1e21_V_per_m2": -5.46, "asymmetry": 0.91, "Vzz_axis": "towards a neighbouring S"}}, "mean_isomer_shift_mm_per_s": 2.38}, "structure": {"cell": {"a": 11.257, "b": 3.831, "c": 12.776, "beta": 118.07}, "sites": [["Y", "2e", 0.221, 0.25, 0.0668], ["Sn", "2e", 0.3711, 0.25, 0.5143], ["Sn", "2e", 0.6294, 0.25, 0.1492], ["Sn", "2e", 0.9424, 0.25, 0.7449], ["S", "2e", 0.102, 0.25, 0.4017], ["S", "2e", 0.2037, 0.25, 0.8248], ["S", "2e", 0.5852, 0.25, 0.9272], ["S", "2e", 0.6239, 0.25, 0.3517], ["S", "2e", 0.7307, 0.25, 0.7592], ["S", "2e", 0.9783, 0.25, 0.0865]], "relaxed_in": "r²SCAN", "starting_structure": "a calculated one from the Alexandria database"}, "ground_state": {"method": "r²SCAN", "program": "dft", "energy_above_hull_meV_per_atom": 90, "magnetic_order": "none"}, "notes_on_the_results": {"notes": ["By Löwdin's projections, Sn1's valence shell holds 1.73 s and 1.80 p electrons, of which the p orbital along the axis of Vzz holds 0.52 electrons, and the two across it 0.64 each on average; Sn2's valence shell holds 1.53 s and 1.81 p electrons, of which the p orbital along the axis of Vzz holds 0.64 electrons, and the two across it 0.59 each on average; Sn3's valence shell holds 1.23 s and 1.93 p electrons, of which the p orbital along the axis of Vzz holds 0.65 electrons, and the two across it 0.64 each on average. These counts move charge from anions to cations, so they compare only between sites with like neighbours, and to about 0.03 electron. In our tests an imbalance of under 0.2 electron followed the gradient poorly. In a few test crystals an s electron was worth about +3.6 mm/s of shift, and a p electron −0.4."]}, "run_times": {"this_property": ["r²SCAN single point with electric field gradients, 2 runs (20 atoms): 21 s (192 k-points) and 33 s (390 k-points) on 16 vCPUs (AMD EPYC).", "r²SCAN single point (20 atoms, 192 k-points): 20 s on 16 vCPUs (AMD EPYC).", "Together these used 20 vCPU-minutes."]}}